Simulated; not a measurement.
{"formula": "PtIn6Si2O9", "space_group": "Fm-3m", "property": "lattice thermal conductivity", "of": {"temperature_K": 600}, "method": {"name": "the phonons' Boltzmann equation with three-phonon, four-phonon and isotope scattering, and wave-like tunnelling between branches, on forces from r²SCAN", "program": "The DFT code, phono3py 4.13 and FourPhonon 1.3, with our own scripts for the force constants", "known_error": "In our test of r²SCAN near 300 K on 7 crystals with such strongly damped phonons, it was typically a factor of 1.4 from the measured value, and mostly too low."}, "notes": ["The crystal is taken as perfectly ordered, and any mixing of its elements on one kind of site, as in a solid solution, would usually lower the conductivity, and greatly if their masses differ widely.", "The conductivity is a mean over directions, for the perfect lattice as it is at 0 K, whether or not that survives to this temperature.", "The force constants were fitted to the forces in 38 randomly displaced supercells, with Born charges found by perturbation theory with r²SCAN.", "The strongest bonds set the cubic forces' share, which says little of a loosely held atom.", "The carriers' medians are weighted by the heat that each mode carries, and that of the free path needn't be the product of the other two. These medians follow whichever modes still carry the heat, so more scattering can raise them.", "Branches are counted from the lowest at each wavevector.", "The phonons' mesh has 343 wavevectors, and a listed mode's share of the heat is that of all its equivalent wavevectors together. The modes nearest Γ also stand for the longer waves that the mesh misses, so their shares, and those of the lowest frequencies, depend on the mesh. The four-phonon rates are sampled at random, so the lifetime and share of a mode that is scattered mostly that way can be far off.", "Tunnelling between branches is in the conductivity, and is left out of the shares of the heat and of the medians.", "An element's sites are numbered in the order in which the structure lists them.", "Wavevectors q are in the reciprocal axes of the conventional cell.", "The values leave out spin–orbit coupling.", "The remaining notes are on the crystal's structure and ground state.", "The gap of an oxide of Zn, Cd, In or tetravalent Sn in r²SCAN is often half the real one."], "caution": "Some of these results are doubtful; see the notes after them.", "values": {"conductivity_W_per_m_K": 1.6, "isotopically_pure_conductivity_W_per_m_K": 1.6, "conductivity_in_100_nm_grains_W_per_m_K": 1.4, "frequency_below_which_heat_is_carried_in_100_nm_grains_cm-1": {"50%": 49, "90%": 228}, "percent_of_heat_by_the_lowest_three_branches_in_100_nm_grains": 61, "lattice_thermal_diffusivity_mm2_per_s": 0.57, "isochoric_heat_capacity_MJ_per_m3_K": 2.79, "heat_carriers": {"median_free_path_nm": 13, "median_speed_km_per_s": 2.7, "median_lifetime_ps": 4.3, "percent_of_heat_capacity_that_carries_half_the_heat": 0.31}, "frequency_below_which_heat_is_carried_cm-1": {"50%": 48, "90%": 196}, "percent_of_heat_by_frequency_cm-1": {"0 to 50": 60, "50 to 100": 22, "100 to 150": 5, "150 to 200": 4, "200 to 250": 3, "250 to 300": 3, "over 300": 4}, "percent_of_heat_by_branch": {"1": 20, "2": 23, "3": 24, "4": 6, "5": 3, "6": 4, "7 to 54": 19}, "modes_that_carry_the_most_heat": [{"branch": 3, "at": "q = (1/7, 1/7, 1/7)", "equivalent_wavevectors": 8, "frequency_cm-1": 48, "speed_km_per_s": 5.5, "lifetime_ps": 9.4, "percent_of_heat": 18.6}, {"branch": 1, "at": "q = (2/7, 0, 0)", "equivalent_wavevectors": 6, "frequency_cm-1": 31, "speed_km_per_s": 3.0, "lifetime_ps": 14, "percent_of_heat": 6.0}, {"branch": 2, "at": "q = (2/7, 0, 0)", "equivalent_wavevectors": 6, "frequency_cm-1": 31, "speed_km_per_s": 3.0, "lifetime_ps": 14, "percent_of_heat": 6.0}, {"branch": 2, "at": "q = (1/7, 1/7, 1/7)", "equivalent_wavevectors": 8, "frequency_cm-1": 23, "speed_km_per_s": 2.7, "lifetime_ps": 12, "percent_of_heat": 5.8}, {"branch": 1, "at": "q = (1/7, 1/7, 1/7)", "equivalent_wavevectors": 8, "frequency_cm-1": 23, "speed_km_per_s": 2.7, "lifetime_ps": 12, "percent_of_heat": 5.8}, {"branch": 3, "at": "q = (2/7, 0, 0)", "equivalent_wavevectors": 6, "frequency_cm-1": 49, "speed_km_per_s": 4.8, "lifetime_ps": 4.4, "percent_of_heat": 4.6}, {"branch": 4, "at": "q = (2/7, 2/7, 0)", "equivalent_wavevectors": 12, "frequency_cm-1": 73, "speed_km_per_s": 4.6, "lifetime_ps": 2.9, "percent_of_heat": 4.5}, {"branch": 2, "at": "q = (3/7, 1/7, 1/7)", "equivalent_wavevectors": 24, "frequency_cm-1": 47, "speed_km_per_s": 2.4, "lifetime_ps": 4.6, "percent_of_heat": 3.8}], "heat_capacity_weighted_anharmonic_linewidth_percent_of_frequency": 7.9, "cubic_forces_at_classical_thermal_displacements_percent_of_harmonic": 19, "four_phonon_percent_of_heat_carrying_phonons_scattering": 21, "tunnelling_percent_of_conductivity": 32}, "structure": {"cell": {"a": 9.959}, "sites": [["Pt", "4a", 0, 0, 0], ["In", "24e", 0.2607, 0, 0], ["Si", "8c", 0.25, 0.25, 0.25], ["O", "4b", 0.5, 0.5, 0.5], ["O", "32f", 0.3451, 0.3451, 0.3451]], "relaxed_in": "r²SCAN", "starting_structure": "a guess, made by putting other elements into another crystal's structure, and relaxing or resizing it with learned potentials"}, "ground_state": {"method": "r²SCAN", "program": "dft", "energy_above_hull_meV_per_atom": 0, "magnetic_order": "none"}, "notes_on_the_results": {"notes": ["The conductivity would be 21% higher without four-phonon scattering, and unchanged in the relaxation-time approximation.", "Our own correction for the longest sound waves, which phono3py's mesh samples poorly, gives 14% of the conductivity.", "The grains' walls are taken to scatter every phonon. The conductivity in grains includes 0.52 W/(m K) of tunnelling, which was calculated again with the walls' scattering added to the modes' widths.", "Tunnelling isn't calculated again for the mean values without four-phonon scattering and with one isotope of each element, but is held at 0.52 W/(m K).", "By the fitted force constants, the lowest optical mode at Γ is 67 cm⁻¹, with 98% of its kinetic energy on In; and the lowest mode of the waves that double the cell, at X, is 55 cm⁻¹, moving the atoms mostly across the wavevector, with 48% of its kinetic energy on In, 34% on Pt and 16% on O (13% on O2). A mode can be low because its atoms are heavy, so these shares needn't show which atom is held most loosely.", "At 600 K its phonons are strongly damped. Heat then also shifts their frequencies, which is left out, and can change the value by a third or more.", "A separate calculation of its harmonic spectrum, by frozen waves, found no imaginary mode at its own wavevectors."]}, "run_times": {"this_property": ["Drawing of randomly displaced supercells: 1 s on 4 vCPUs (AMD EPYC).", "r²SCAN single point, 24 runs: from 15 s (72 atoms, 2 k-points) to 38 s (90 atoms, 2 k-points) on 4 vCPUs (AMD EPYC), summing to 8.9 min.", "r²SCAN single point, 18 runs: from 10 s (72 atoms, 4 k-points) to 26 s (90 atoms, 2×2×2 k-mesh) on 16 vCPUs (AMD EPYC), summing to 4.3 min.", "r²SCAN DFPT permittivity and Born charges with their ground state (18 atoms, 4×4×4 k-mesh, further k-points of its own for the field's response): 15 s on 16 vCPUs (AMD EPYC).", "phono3py and FourPhonon, phonon Boltzmann transport with three-phonon scattering and randomly sampled four-phonon processes, after a fit of force constants to given forces (18 atoms, 343 three-phonon q-points): 49 s on 16 vCPUs (Intel Xeon).", "Together these used 2.0 vCPU-hours."]}}